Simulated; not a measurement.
{"formula": "YScAg4", "space_group": "Cmmm", "property": "relaxed structure and formation energy", "method": {"name": "r²SCAN", "program": "dft", "known_error": "On alloys and other crystals with few anions or none in our tests, it missed measured formation enthalpies by 0.05 eV per atom and volumes by 1.5% on average. Its competing phases and elements may have used any of our builds. Put on one zero, their energies agreed within 0.13 meV per atom in nine of ten, but about one magnetic run in fifty ended in another state."}, "notes": ["A learned potential took the relaxation's first steps, and DFT finished it. No distortion of lower symmetry was looked for, except any that an order of spins or orbitals brings, so the crystal may be unstable against one.", "The hull is built from a list of measured and predicted phases of these elements, in the same method. Most of those were relaxed by a learned potential and then loosely by DFT, which in a few left the potential's cell as it was.", "In our tests the cohesive energies of 22 transition metals missed by 0.4 eV per atom on average, and a compound carries its elements' errors in proportion.", "The states at the Fermi level are averaged over about 0.1 eV.", "A label such as Ag1 counts that element's sites, in the structure's order.", "The formation energy is relative to hcp Y (ferromagnetic in r²SCAN, unlike the real metal; the moments lower that metal by about 40 meV per Y atom), hcp Sc (ferromagnetic in r²SCAN, unlike the real metal; the moments lower that metal by about 40 meV per Sc atom) and fcc Ag."], "caution": "Some of these results are doubtful; see the notes after them.", "values": {"formation_energy_eV_per_atom": -0.29, "energy_above_hull_meV_per_atom": 13, "cohesive_energy_eV_per_atom": 3.56, "band_gap_eV": 0.0, "states_at_fermi_level_per_eV_per_atom": 0.37, "unenhanced_sommerfeld_coefficient_mJ_per_K2_per_mol_of_atoms": 0.88, "density_g_per_cm3": 7.86, "volume_Å3_per_atom": 19.91, "magnetic_order": "none", "dimensions_of_bonding": 3, "is_polar": false, "nearest_neighbours_Å": {"Ag–Ag": 2.92, "Sc–Ag": 2.97, "Y–Ag": 2.98}, "neighbours": {"Y": "10 Ag (4 at 2.98, 4 at 3.01 and 2 at 3.03 Å) and 4 Sc at 3.63 Å", "Sc": "10 Ag (6 at 2.97 and 4 at 3.01 Å) and 4 Y at 3.63 Å", "Ag1": "5 Ag (2 at 2.95, 2 at 2.99 and 1 at 3.02 Å), 2 Sc at 2.97 Å and 3 Y (2 at 2.98 and 1 at 3.03 Å)", "Ag2": "5 Ag (2 at 2.92, 2 at 2.95 and 1 at 3.14 Å), 3 Sc (1 at 2.97 and 2 at 3.01 Å) and 2 Y at 3.01 Å"}, "lowest_mixture_of_other_formulas": [{"formula": "ScAg2", "space_group": "I4/mmm", "share_of_atoms": 0.5, "formation_energy_eV_per_atom": -0.292, "structure_is_from": "the Materials Project"}, {"formula": "YAg2", "space_group": "I4/mmm", "share_of_atoms": 0.5, "formation_energy_eV_per_atom": -0.315, "structure_is_from": "the Materials Project"}], "energy_above_that_mixture_meV_per_atom": 13}, "structure": {"cell": {"a": 5.138, "b": 9.079, "c": 5.123}, "sites": [["Y", "2a", 0, 0, 0], ["Sc", "2c", 0.5, 0, 0.5], ["Ag", "4i", 0, 0.3339, 0], ["Ag", "4j", 0, 0.1732, 0.5]], "relaxed_in": "r²SCAN", "before_relaxation": {"source": "a calculated one from the Alexandria database", "space_group": "Cmmm", "cell": {"a": 5.184, "b": 9.146, "c": 5.167}, "sites": [["Y", "2a", 0, 0, 0], ["Sc", "2c", 0.5, 0, 0.5], ["Ag", "4i", 0, 0.3347, 0], ["Ag", "4j", 0, 0.1719, 0.5]]}}, "notes_on_the_results": {"notes": ["Another structure of this formula, one from OQMD in space group P4/mmm, lies 3 meV per atom below the crystal, which counts as a tie, and has nearly the same volume.", "No lower state came from starting with parallel or opposed spins."]}, "run_times": {"relaxation_and_ground_state": ["The learned potential PET-MAD, first guess at the structure, which DFT may not use (6 atoms): 9 s on 4 vCPUs (AMD EPYC).", "r²SCAN single point, 9 runs: from 9 s (6 atoms, 288 k-points, light settings) to 40 s (12 atoms, 128 k-points, spin-polarised, light settings) on 4 vCPUs (Intel Xeon), summing to 3.0 min.", "r²SCAN single point, 2 runs (12 atoms, 128 k-points, spin-polarised, light settings): 14 to 17 s each on 16 vCPUs (Intel Xeon).", "r²SCAN relaxation (6 atoms, 300 k-points, 5 steps): 29 s on 4 vCPUs (Intel Xeon).", "r²SCAN single point with band energies (6 atoms, 448 k-points, bands at 312 k-points): 18 s on 16 vCPUs (Intel Xeon).", "Together these used 28 vCPU-minutes."]}}